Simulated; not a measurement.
{"property": "capture of carriers at a defect's level", "host": "α-Al₂O₃", "formula": "Al2O3", "space_group": "R-3c", "defect": "Mg on a site of Al next to a vacancy of Al", "symbol": "Mg_Al–v_Al", "level": "(+2/+1)", "series": ["Capture at the levels of Mg_Al–v_Al in α-Al₂O₃", "Capture at the (+2/+1) level of Mg_Al in α-Al₂O₃, alone and with a neighbouring defect", "Capture at the (+2/+1) level of v_Al in α-Al₂O₃, alone and with a neighbouring defect"], "method": "Every value is calculated by DFT, and not measured, in our plane-wave PAW DFT code. Each is under its method's name: the screened hybrid HSE06; DD-r²SCAN, which is r²SCAN with a share of 1/ε∞ = 0.322 of unscreened exact exchange; the middle-range hybrid HISS; or plain r²SCAN, whose gap is too narrow. The cell has 190 sites, on r²SCAN's lattice, with one mean-value k-point and smooth cutoffs centred on 510 eV (HSE06 and HISS) and 540 eV (DD-r²SCAN and r²SCAN). Each charge's start came from a search of many sites, shapes and spins in r²SCAN and HSE06, on an earlier build. HSE06 relaxed those starts. To find two states that a downhill path joins, one charge's structure is then given the other charge and relaxed. Each method relaxed both states at those spins, and followed each along the line through the minima, with closed shells kept unpolarised. Lower electronic states were searched for at both minima's structures, and not at the other points. The points take a looser SCF tolerance than the default, which moved a test's energy by under 0.2 meV. Where the carrier leaves its orbital on the defect, the difference of the two curves is extended as a straight line. Levels have Kumagai and Oba's correction (Phys. Rev. B 89, 195205), and count from that method's own band edges. The ions beyond the cell are added, as a second vibration that a point charge displaces, to the relaxation energies, Huang–Rhys factors, light, barriers and cross-sections. Cross-sections follow Alkauskas, Yan and Van de Walle (Phys. Rev. B 90, 075202), on each method's anharmonic curves. All take HSE06's electron–phonon coupling with the bands within 26 meV of the edge, uncorrected for the cell's charge, and a point charge's Sommerfeld factor at HSE06's harmonic mean mass. That analysis is by our own code. There is no spin–orbit coupling, dispersion term, vibrational entropy or narrowing of the gap by vibrations.", "lab_check": {"result": "This kind missed most of the marks that were set before it was compared with measurements. Only its levels passed. The figures are HSE06's, mostly for Si, Ge and GaN, and no gate oxide or silicon nitride was checked.", "levels": "Passed in HSE06 and DD-r²SCAN, and missed in the other two. 55 of 57 were found, and missed by 0.13 eV on average (10% of the gap), and by up to 0.67. DD-r²SCAN's missed by 0.13, HISS's by 0.18 and r²SCAN's by 0.28. Differences within a host missed by 0.14 eV, which is 90% of their mean size, though those over 0.2 eV had the right sign in 93% of pairs. The only three in oxides (Ga₂O₃ and ZnO) were all about 0.4 eV too shallow (34 to 71% of their depth). HSE06's gaps of GaN and AlN are 8% too narrow, and the other hybrids' 5 to 16% too wide. Oxides' gaps may be further off.", "relaxation_energies": "Missed. 20 were too large by 0.17 eV on average (53% of the measured mean), as an offset and not a factor, and the other hybrids' were larger still. In GaN about 0.07 eV of that comes from how the measured ones are defined. Changes within a host were good to 28%, and those over 0.1 eV had the right sign in 96% of pairs. Ten phonon energies were 37% too low, largely as they leave out the ions beyond the cell.", "light": "Missed. All 16 energies were too low, by 0.45 eV on average (17%; DD-r²SCAN's missed by 12% and HISS's by 11%) and by up to 1.3 in ZnO, though changes over 0.2 eV within a host all had the right sign. Ten widths in GaN were within 11% on average, but their order was unreliable.", "cross_sections": "Missed badly. 30 of 44 got a value. The 16 that release under three times their relaxation energy were off by a median factor of 10, and by up to 10⁵. The other 14 were off by a median factor of about 6,000, and by up to 10¹⁰ or more, nearly all too low, as were all 7 at attractive centres.", "barriers": "Missed. The cross-sections' own had a value for only 11, which missed by 0.02 eV on average, or as much as their size. Of the 16 classical barriers on the curves, 8 were under 0.1 eV, and the rest were 0.12 to 2.3 eV. So a high barrier or a small cross-section here doesn't show that the real capture is slow."}, "known_error": "A random sample, of 69 levels of 25 defects, was repeated in HSE06 in a cell about twice as large, at one k-point. In gaps over 2 eV the levels moved by 0.3% of the gap on average, the relaxation energies by 1.5% of their mean and the barriers by 5% of theirs. In narrower gaps those were 1.3%, 7% and 27%, the last mostly in a few cases. Cross-sections typically moved under twofold, but at worst by over 10⁵ (in Ge). By the later, fuller set of those repeats, about one in nine distances between the minima, and one in seven Huang–Rhys factors, moved by 10% or more. Searching 26 crossings in all coordinates changed their barriers by about 20% of their mean, and lowered 5 by over 0.1 eV. In a small cell, VASP's HSE06 repeated 172 sums of the two relaxation energies to 0.3% of their mean in the wider gaps, and to 0.5% in the narrower. In one more it ended in another electronic state, and was 55% higher. A barrier that rests on an extended curve is rough. Searching 61 defects again, with three times the random moves, found a lower state at 7 of their 183 stable charges (4%).", "definitions": "Q is the mass-weighted distance along the straight line from the higher charge's minimum (x = 0) to the lower's (x = 1). A charge's relaxation energy is its energy at the other's structure above its own minimum. Its phonon energy is from the cell's curvature along Q about that minimum, and its Huang–Rhys factor counts the phonons in its relaxation. A barrier on the curves is the least classical energy at which the two states meet, with the carrier at its band's edge. Tunnelling or a crossing off the line can make a real activation energy far lower, and a repulsive centre's field adds to it. Marcus's is (released − λ)²/4λ, for the mean relaxation energy λ, where the two are within twofold. A capture is inverted if it releases more than the final charge's relaxation energy. Light's energies are vertical ones, between the level and that band's edge. They're given where they lie in the gap and both charges keep the carrier on the defect, and don't show that it glows. A width is at half height, for a Gaussian. It takes one vibration along the line for all those in the cell, and so is narrower than they would give wherever soft and stiff ones both take part. A cross-section is for direct capture by many phonons alone, into one final structure, and is the coefficient over √(3kT/m), with the density-of-states mass. It leaves out capture through excited or hydrogen-like states, other vibrations, Auger capture and light, so a real one can be far larger. The carrier is taken to be in its band, though many oxides trap holes by themselves. A host's atom between the sites, with an empty site beside it, has sometimes just swung aside by about 1 Å, with its bonds whole. A small v is a vacancy.", "notes_with_values_in_HSE06_unless_they_name_another_method": ["Some of these results are doubtful; see the notes after them."], "band_gap_eV": {"HSE06": 8.11, "DD-r²SCAN": 10.15, "HISS": 9.45, "r²SCAN": 7.15}, "level_above_valence_band_eV": {"HSE06": 0.53, "DD-r²SCAN": 1.54, "HISS": 1.06, "r²SCAN": -0.28}, "distance_between_the_minima_u½Å": {"HSE06": 1.94, "DD-r²SCAN": 2.22, "HISS": 2.13, "r²SCAN": 1.37}, "longest_move_of_an_atom_Å": {"HSE06": 0.19, "DD-r²SCAN": 0.26, "HISS": 0.23, "r²SCAN": 0.11}, "part_of_each_relaxation_energy_from_ions_beyond_the_cell_eV": 0.39, "states": [{"charge": 2, "net_spin_μB": 2, "structure_in_HSE06": "One Mg lies on a 6-fold site of Al, with 5 O at 1.89 to 2.13 Å. A 6-fold site of Al is empty, 3.64 Å from the Mg. Of the host's other atoms, these have drawn together: O–O from 2.73 to 1.31 Å.", "relaxation_is_a_rough_one_from_an_extended_curve_in": "HSE06 and r²SCAN", "relaxation_energy_eV": {"HSE06": 1.37, "DD-r²SCAN": 1.74, "HISS": 1.76, "r²SCAN": 0.67}, "phonon_energy_meV": {"HSE06": 56, "DD-r²SCAN": 53, "HISS": 56, "r²SCAN": 43}, "Huang_Rhys_factor": {"HSE06": 21.0, "DD-r²SCAN": 29.0, "HISS": 28.0, "r²SCAN": 10.0}}, {"charge": 1, "net_spin_μB": 3, "structure_in_HSE06": "One Mg lies on a 6-fold site of Al, with 5 O at 1.89 to 2.10 Å. A 6-fold site of Al is empty, 3.64 Å from the Mg. Of the host's other atoms, these have drawn together: O–O from 2.73 to 1.48 Å.", "relaxation_energy_eV": {"r²SCAN": 0.8}, "phonon_energy_meV": {"HSE06": 51, "DD-r²SCAN": 51, "HISS": 53, "r²SCAN": 46}, "Huang_Rhys_factor": {"HSE06": 19.0, "DD-r²SCAN": 28.0, "HISS": 27.0, "r²SCAN": 12.0}}], "electron_capture": {"reaction": "Mg_Al–v_Al(+2) + e⁻ → Mg_Al–v_Al(+1)", "centre": "attractive", "energy_released_eV": {"HSE06": 7.58, "DD-r²SCAN": 8.61, "HISS": 8.38, "r²SCAN": 7.43}, "barrier_rests_on_an_extended_curve_in": "HSE06, DD-r²SCAN, HISS and r²SCAN", "barrier_on_the_curves_eV": {"HSE06": "over 2.5", "DD-r²SCAN": "over 2.5", "HISS": "over 2.5", "r²SCAN": "over 2.5"}, "Marcus's_barrier_eV": {"HSE06": "over 2.5", "DD-r²SCAN": "over 2.5", "HISS": "over 2.5", "r²SCAN": "over 2.5"}, "emitted_light_eV": {"HSE06": 6.4, "DD-r²SCAN": 6.98, "HISS": 6.76, "r²SCAN": 6.63}, "its_width_at_0_K_eV": {"r²SCAN": 0.56}, "no_cross_section": "No usable electron–phonon coupling was obtained."}, "hole_capture": {"reaction": "Mg_Al–v_Al(+1) + h⁺ → Mg_Al–v_Al(+2)", "centre": "repulsive", "energy_released_eV": {"HSE06": 0.53, "DD-r²SCAN": 1.54, "HISS": 1.06, "r²SCAN": -0.28}, "barrier_rests_on_an_extended_curve_in": "DD-r²SCAN and HISS", "barrier_on_the_curves_eV": {"DD-r²SCAN": 0.01, "HISS": 0.09}, "Marcus's_barrier_eV": {"HSE06": 0.11, "DD-r²SCAN": 0.0, "HISS": 0.06, "r²SCAN": 0.35}, "absorbed_light_that_frees_the_carrier_eV": {"HSE06": 1.71, "DD-r²SCAN": 3.17, "HISS": 2.68, "r²SCAN": 0.52}, "no_cross_section": "No usable electron–phonon coupling was obtained."}, "agreement_between_methods": {"the_level_lies": {"in the gap's lower half": "HSE06, DD-r²SCAN and HISS", "outside the gap": "r²SCAN"}, "the_lower_barrier_on_the_curves_is": {"the hole's": "HSE06, DD-r²SCAN, HISS and r²SCAN"}, "the_electron's_capture_is": {"inverted": "HSE06, DD-r²SCAN, HISS and r²SCAN"}, "the_hole's_capture_is": {"not inverted": "HSE06, DD-r²SCAN, HISS and r²SCAN"}, "range_of_λ_among_the_hybrids_as_percent_of_its_mean": 27}, "atoms_in_HSE06": {"orbital_that_takes_the_carrier": "By Löwdin's projections at x = 0.5 and one k-point, which can make like atoms differ, it has 51% on O1 (mostly p), 28% on O2 (mostly p) and 5% on O6 (mostly p), and 2% on the half of the atoms that is furthest from the defect.", "bonds_and_near_distances_that_change_most_Å_from_+2_to_+1": ["O1–Al4 2.397 → 2.112", "O1–Al2 2.270 → 2.094", "O1–O6 3.126 → 3.298", "O1–O2 1.307 → 1.475", "Al5–O2 2.062 → 1.917", "Al1–O2 2.458 → 2.330", "O12–Al4 1.819 → 1.938", "O2–O6 2.685 → 2.753", "O1–O9 2.646 → 2.705"], "shortest_distances_between_a_vacancy's_neighbours_Å": ["O–O 1.31 → 1.48 (2.73 in the perfect crystal)", "O–O 2.51 → 2.54 (2.62 in the perfect crystal)", "O–O 2.66 → 2.62 (2.53 in the perfect crystal)", "O–O 2.66 → 2.68 (2.53 in the perfect crystal)", "O–O 2.64 → 2.70 (2.62 in the perfect crystal)", "O–O 2.65 → 2.71 (2.87 in the perfect crystal)"], "columns": "atom | place at x = 0, in Å from the defect's middle | move to x = 1, in Å | moments at x = 0 and 1, in μB | Bader charges likewise", "nearest_atoms": ["Mg1 | 1.22 -0.69 1.16 | 0.01 0.02 0.00 | 0.00 0.00 | 1.74 1.74", "O1 | -0.90 -0.63 -1.08 | 0.10 -0.07 0.11 | -0.51 0.06 | -0.35 -0.78", "O2 | -1.73 -0.72 -2.09 | 0.04 -0.04 -0.06 | -0.34 0.00 | -0.61 -0.95", "O3 | 2.96 -0.80 1.88 | 0.01 0.00 0.00 | 0.00 0.00 | -1.72 -1.72", "O4 | 0.36 0.91 1.81 | 0.01 0.01 0.01 | 0.02 0.02 | -1.70 -1.71", "O5 | 0.11 -2.13 1.84 | 0.02 0.01 -0.03 | 0.00 0.00 | -1.71 -1.71", "O6 | -1.91 1.91 -2.61 | -0.01 0.04 0.01 | 0.02 0.04 | -1.66 -1.67", "O7 | -0.40 2.37 -0.30 | 0.00 0.01 0.00 | 0.71 0.72 | -1.06 -1.06", "O8 | 1.82 -1.92 -0.38 | 0.01 -0.01 0.01 | 0.00 0.00 | -1.71 -1.72", "O9 | -3.11 0.56 -0.24 | 0.03 0.01 -0.01 | 0.73 0.73 | -1.04 -1.04", "O10 | 1.79 0.59 -0.44 | 0.01 0.01 0.02 | 0.02 0.02 | -1.70 -1.70", "O11 | 0.44 0.66 -2.76 | -0.01 0.01 0.03 | 0.68 0.70 | -1.09 -1.08", "Al1 | -1.16 0.83 -3.91 | -0.02 -0.04 0.10 | 0.00 0.01 | 2.58 2.59", "Al2 | 1.28 -0.71 -1.71 | -0.10 -0.01 0.05 | 0.01 0.01 | 2.58 2.59", "Al3 | -3.69 -0.73 -1.55 | 0.11 0.01 -0.04 | 0.01 0.01 | 2.59 2.59", "Al4 | -1.37 -2.21 0.65 | 0.07 0.10 -0.14 | -0.01 0.00 | 2.58 2.58", "Al5 | -1.13 -2.17 -3.43 | -0.02 0.02 0.08 | -0.01 0.00 | 2.58 2.58", "O12 | -2.01 -3.40 1.88 | 0.01 0.05 -0.04 | 0.00 0.00 | -1.73 -1.72", "O13 | -2.87 3.32 -4.68 | -0.01 0.00 0.00 | 0.00 0.00 | -1.72 -1.73"]}, "curves_in_HSE06": {"columns": "x | Q in u½Å | the cell's energy in eV above its own minimum, of Mg_Al–v_Al(+2) | of Mg_Al–v_Al(+1). Brackets mark a point that the curve leaves out, as one charge's electrons are changing their state there or before it, and a dash one that wasn't obtained.", "points": ["-1.25 | -2.41 | 2.587 | (3.800)", "-0.93 | -1.80 | 1.410 | (2.663)", "-0.63 | -1.22 | 0.618 | (1.812)", "-0.33 | -0.64 | 0.163 | (1.217)", "0.00 | 0.00 | 0.000 | (0.786)", "0.25 | 0.48 | 0.082 | 0.514", "0.50 | 0.97 | 0.306 | 0.258", "0.75 | 1.45 | 0.608 | 0.070", "1.00 | 1.94 | (0.863) | 0.000", "1.36 | 2.64 | (1.085) | 0.157", "1.70 | 3.30 | – | 0.611", "2.05 | 3.97 | – | 1.412", "2.40 | 4.66 | – | 2.609"]}, "host_crystal": {"primitive_cell_Å": ["-4.7596 0.0000 0.0000", "2.3798 -4.1219 0.0000", "-2.3798 1.3740 4.3321"], "supercell_matrix": [[-2, -3, -1], [0, 2, -1], [3, 0, -1]], "nearest_image_Å": 12.7, "means_over_directions_in_r²SCAN": {"optical_permittivity": 3.1, "static_permittivity": 10.1, "mean_longitudinal_optical_phonon_meV": 108}, "masses_of_one_band_and_valley_in_HSE06": {"electron": {"density_of_states": 0.38, "harmonic_mean": 0.38}, "hole": {"density_of_states": 2.1, "harmonic_mean": 0.9}}}, "notes_on_the_results": {"notes_with_values_in_HSE06_unless_they_name_another_method": ["The search for starts, in HSE06 or r²SCAN, met a state well under its own lowest Mg_Al–v_Al(+2), at this charge or another, in which the host had rearranged further or another defect had formed. That state wasn't taken as a start.", "In the search for starts Mg_Al–v_Al(+2) had another spin within 0.1 eV, so its spin is undecided.", "Mg_Al–v_Al(+2) has opposed moments, and may be a broken-symmetry stand-in for its true spin state.", "The search for starts, in HSE06 or r²SCAN, met a state well under its own lowest Mg_Al–v_Al(+1), at this charge or another, in which the host had rearranged further or another defect had formed. That state wasn't taken as a start.", "In the search for starts Mg_Al–v_Al(+1) had another spin within 0.1 eV, so its spin is undecided.", "In HSE06, DD-r²SCAN, HISS and r²SCAN Mg_Al–v_Al(+1) changes its electronic state on the way to the conduction band, probably as its remaining hole hops to the carrier's atom. Its curve is extended from before that change.", "In DD-r²SCAN and HISS the carrier changes its orbital on the defect between the minima. The curves keep to one orbital, so barriers beyond that change are less sure.", "In r²SCAN the level lies outside the gap, so one of the two charges would give up its carrier to a band."]}, "run_times": ["HSE06 relaxation and search for lower electronic states in our DFT code, 3 runs (189 atoms): 24 to 34 s each on one H100.", "HSE06 in our DFT code: both charges' relaxations, the points of both curves, and the searches for lower electronic states (189 atoms): 208 s on one H100.", "HSE06 relaxation of the perfect supercell, and band edges in the primitive cell, in our DFT code (190 atoms): 22 s on one H200.", "HSE06 electron–phonon couplings with the band edges in our DFT code (189 atoms): 157 s on one H100.", "DD-r²SCAN in our DFT code: both charges' relaxations, the points of both curves, and the searches for lower electronic states (189 atoms): 344 s on one H100.", "DD-r²SCAN relaxation of the perfect supercell, and band edges in the primitive cell, in our DFT code (190 atoms): 14 s on one H200.", "HISS in our DFT code: both charges' relaxations, the points of both curves, and the searches for lower electronic states (189 atoms): 479 s on one H100.", "HISS relaxation of the perfect supercell, and band edges in the primitive cell, in our DFT code (190 atoms): 28 s on one H200.", "r²SCAN in our DFT code: both charges' relaxations, the points of both curves, and the searches for lower electronic states (189 atoms): 798 s on 32 vCPUs (Intel Xeon 6975P-C).", "r²SCAN relaxation of the perfect supercell, and band edges in the primitive cell, in our DFT code (190 atoms): 12 s on 32 vCPUs (AMD EPYC)."]}